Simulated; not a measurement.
{"formula": "GaPO4", "space_group": "P3_121", "property": "lattice thermal conductivity", "of": {"temperature_K": 600}, "method": {"name": "the phonons' Boltzmann equation with three-phonon, four-phonon and isotope scattering, and wave-like tunnelling between branches, on forces from r²SCAN", "program": "The DFT code, and phono3py 4.13, with our own scripts for the force constants, the four-phonon rates and the isotopes' scattering", "known_error": "In our test of r²SCAN near 300 K on 44 crystals that are bonded in three dimensions, it lay typically 13% above single crystals' measured values and 50% above polycrystals', and one in ten was off by a factor of 2. Our first tests had four-phonon rates from the quartic constants alone. With this record's method, on r²SCAN's or r²SCAN+rVV10's forces from the DFT code, 68 crystals' conductivities near 300 K lay a median of 12% above their measured values, and missed them by a factor of 1.3 on average. Most of those have no molecular ion."}, "notes": ["The conductivity is a mean over directions, for the perfect lattice as it is at 0 K, whether or not that survives to this temperature.", "The force constants were fitted to the forces in 78 randomly displaced supercells, with Born charges found by perturbation theory with r²SCAN.", "The strongest bonds set the cubic forces' share, which says little of a loosely held atom.", "The carriers' medians are weighted by the heat that each mode carries, and that of the free path needn't be the product of the other two. These medians follow whichever modes still carry the heat, so more scattering can raise them.", "Branches are counted from the lowest at each wavevector.", "The phonons' mesh has 405 wavevectors, and a listed mode's share of the heat is that of all its equivalent wavevectors together. The modes nearest Γ also stand for the longer waves that the mesh misses, so their shares, and those of the lowest frequencies, depend on the mesh.", "Tunnelling between branches is in the conductivity, and is left out of the shares of the heat and of the medians.", "The grains' walls are taken to scatter every phonon. The values by axis within one grain have the bulk crystal's tunnelling.", "An element's sites are numbered in the order in which the structure lists them.", "Wavevectors q are in the reciprocal axes of the conventional cell.", "The remaining notes are on the crystal's structure and ground state.", "The gap in r²SCAN is typically 20 to 30% too narrow, by our tests."], "structure": {"cell": {"a": 4.904, "c": 11.082}, "sites": [["Ga", "3a", 0.4561, 0, "1/3"], ["P", "3b", 0.4559, 0, "5/6"], ["O", "6c", 0.0886, 0.6808, 0.2746], ["O", "6c", 0.1343, 0.7259, 0.7951]], "relaxed_in": "r²SCAN", "starting_structure": "a measured one from the Crystallography Open Database"}, "values": {"conductivity_W_per_m_K": 2.6, "conductivity_by_axis_W_per_m_K": {"a": 2.1, "b": 2.1, "c": 3.7}, "isotopically_pure_conductivity_W_per_m_K": 2.6, "conductivity_in_100_nm_grains_W_per_m_K": 2.1, "conductivity_by_axis_within_one_100_nm_grain_W_per_m_K": {"a": 1.7, "b": 1.7, "c": 2.9}, "frequency_below_which_heat_is_carried_in_100_nm_grains_cm-1": {"50%": 62, "90%": 141}, "percent_of_heat_by_the_lowest_three_branches_in_100_nm_grains": 63, "lattice_thermal_diffusivity_mm2_per_s": 0.95, "isochoric_heat_capacity_MJ_per_m3_K": 2.76, "heat_carriers": {"median_free_path_nm": null, "median_speed_km_per_s": 2.7, "median_lifetime_ps": null, "percent_of_heat_capacity_that_carries_half_the_heat": null}, "frequency_below_which_heat_is_carried_cm-1": {"50%": 52, "90%": 126}, "percent_of_heat_by_frequency_cm-1": {"0 to 40": 31, "40 to 60": 27, "60 to 80": 17, "80 to 100": 10, "100 to 120": 3, "120 to 140": 3, "140 to 160": 2, "160 to 180": 2, "over 180": 4}, "percent_of_heat_by_branch": {"1": 18, "2": 28, "3": 23, "4": 7, "5": 8, "6": 3, "7 to 54": 12}, "modes_that_carry_the_most_heat": [{"branch": 2, "at": "q = (1/9, 0, 0)", "equivalent_wavevectors": 6, "frequency_cm-1": 27, "speed_km_per_s": 3.4, "lifetime_ps": null, "percent_of_heat": null}, {"branch": 3, "at": "q = (1/9, 0, 0)", "equivalent_wavevectors": 6, "frequency_cm-1": 37, "speed_km_per_s": 4.2, "lifetime_ps": null, "percent_of_heat": null}, {"branch": 3, "at": "q = (1/9, 0, 1/5)", "equivalent_wavevectors": 6, "frequency_cm-1": 53, "speed_km_per_s": 4.8, "lifetime_ps": null, "percent_of_heat": null}, {"branch": 3, "at": "q = (0, 0, 1/5)", "equivalent_wavevectors": 2, "frequency_cm-1": 32, "speed_km_per_s": 5.2, "lifetime_ps": null, "percent_of_heat": null}, {"branch": 3, "at": "q = (0, 1/9, 1/5)", "equivalent_wavevectors": 6, "frequency_cm-1": 50, "speed_km_per_s": 4.8, "lifetime_ps": null, "percent_of_heat": null}, {"branch": 2, "at": "q = (0, 1/9, 1/5)", "equivalent_wavevectors": 6, "frequency_cm-1": 31, "speed_km_per_s": 2.8, "lifetime_ps": null, "percent_of_heat": null}, {"branch": 2, "at": "q = (1/9, 0, 1/5)", "equivalent_wavevectors": 6, "frequency_cm-1": 31, "speed_km_per_s": 3.1, "lifetime_ps": null, "percent_of_heat": null}, {"branch": 2, "at": "q = (0, 0, 1/5)", "equivalent_wavevectors": 2, "frequency_cm-1": 20, "speed_km_per_s": 3.4, "lifetime_ps": null, "percent_of_heat": null}], "heat_capacity_weighted_anharmonic_linewidth_percent_of_frequency": 3.7, "cubic_forces_at_classical_thermal_displacements_percent_of_harmonic": 19, "four_phonon_percent_of_heat_carrying_phonons_scattering": 10, "tunnelling_percent_of_conductivity": 18}, "ground_state": {"method": "r²SCAN", "program": "dft", "energy_above_hull_meV_per_atom": 0, "magnetic_order": "none"}, "notes_on_the_results": {"notes": ["The isotopes' scattering is by Tamura's formula, with each atom's density of modes from our own sum over 18,518 wavevectors, in place of phono3py's widths.", "The four-phonon rates are our own sum of the golden rule. Beside the quartic constants, their amplitude has the cubic ones in second order, which cancel much of the quartic term where stiff bonds swing.", "Resonances, which the three-phonon rates already count, are subtracted from the four-phonon ones, and a rate that then falls below zero is set to zero.", "In a piezoelectric crystal single modes' lifetimes are sensitive to the dynamical quadrupoles, which are left out. So the listed modes have no lifetimes or shares of the heat, and only the speed is given for the carriers.", "The conductivity would be 10% higher without four-phonon scattering, and 1% lower in the relaxation-time approximation.", "Our own correction for the longest sound waves, which phono3py's mesh samples poorly, gives 12% of the conductivity.", "Tunnelling isn't calculated again for the mean values without four-phonon scattering, with one isotope of each element and in grains, but is held at 0.46 W/(m K).", "By the fitted force constants, the lowest optical mode at Γ is 53 cm⁻¹, moving the atoms mostly perpendicular to c, with 47% of its kinetic energy on O (25% on O2 and 21% on O1), 38% on Ga and 15% on P; and the lowest mode of the waves that double the cell, at A, is 40 cm⁻¹, moving the atoms mostly perpendicular to c, with 43% of its kinetic energy on Ga, 40% on O (20% on O2 and 20% on O1) and 17% on P. Under 40 cm⁻¹ the fit can be off by tens of cm⁻¹, and can hide a weak instability.", "A separate calculation of its harmonic spectrum, by frozen waves, found no imaginary mode at its own wavevectors."]}, "run_times": {"this_property": ["Drawing of randomly displaced supercells: 2 s on 4 vCPUs (AMD EPYC).", "r²SCAN single point, 42 runs: from 8 s (54 atoms, 3 k-points) to 26 s (90 atoms, 2 k-points) on 4 vCPUs (AMD EPYC), summing to 12 min.", "r²SCAN single point, 40 runs: from 7 s (72 atoms, 4 k-points) to 19 s (90 atoms, 2×2×2 k-mesh) on 16 vCPUs (AMD EPYC), summing to 7.6 min.", "r²SCAN DFPT permittivity and Born charges with their ground state (18 atoms, 50 k-points, further k-points of its own for the field's response): 11 s on 16 vCPUs (AMD EPYC).", "phono3py and our own script, phonon Boltzmann transport with three-phonon scattering and randomly sampled four-phonon processes, after a fit of force constants to given forces (18 atoms, 405 three-phonon q-points): 17 min on 16 vCPUs (AMD EPYC).", "Together these used 7.5 vCPU-hours."]}}